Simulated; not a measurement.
{"formula": "Y3InO", "space_group": "Pm-3m", "property": "surface energy and work function", "of": {"face": "(1 1 1)", "termination": "half a plane of O, with Y3In at 1.38 Å beneath it as cut"}, "method": {"name": "r²SCAN on a slab", "program": "dft", "known_error": "In our r²SCAN tests, work functions were 0.2 eV too low on average and up to 0.7 (37 faces of 16 crystals), and five elements' mean surface energies within 21% of measurement; compounds' are untested."}, "notes": ["The surface stress is rough: in our test on one face of a metal, it went from 0.8 to 1.9 N/m with the mesh and the thickness.", "The cut leaves half of one plane on each side, and a face that ends in a whole plane can have very different values.", "The cut breaks 15.2 Y–In (3.37 Å), 15.2 Y–Y (3.37 Å) and 7.6 Y–O (2.39 Å) bonds per nm², for the two new faces together.", "The slab is bare and stoichiometric. A learned potential (PET-OMat) chose its cut and starting positions, from which r²SCAN relaxed it. A reconstruction may have been missed, and no other thickness was tried."], "values": {"surface_energy_J_per_m2": 1.05, "work_function_eV": 3.72, "tensile_surface_stress_averaged_over_directions_N_per_m": 0.4, "outer_atoms_move_out_from_slab_middle_A": {"O": -0.41}}, "structure": {"cell": {"a": 4.771}, "sites": [["Y", "3c", 0, 0.5, 0.5], ["In", "1a", 0, 0, 0], ["O", "1b", 0.5, 0.5, 0.5]], "relaxed_in": "r²SCAN", "starting_structure": "a calculated one, made by putting other elements into a structure from the Materials Project or the Crystallography Open Database and relaxing it with the learned potential PET-OMat", "slab": {"atoms": 60, "thickness_A": 16.5, "surface_cell": {"a": 6.75, "b": 11.69, "gamma": 90.0}}}, "ground_state": {"method": "r²SCAN", "program": "dft", "energy_above_hull_meV_per_atom": 14, "magnetic_order": "none"}, "notes_on_the_results": {"notes": ["Another cut of this face gives 1.05 J/m², as the mean of its two sides."]}, "run_times": {"this_property": ["The learned potential PET-OMat, first guess at the structure, which DFT may not use (5 atoms): 8 s on 4 vCPUs (AMD EPYC).", "The learned potential PET-OMat, screening and relaxations of candidate slabs, 3 runs (at most 112 atoms): from 27 s (1 face) to 2.2 min (7 faces) on 16 vCPUs, summing to 3.3 min.", "r²SCAN relaxation in a fixed cell, 5 runs (cell with vacuum): from 17 s (15 atoms, 64 k-points, 4 steps) to 2.0 min (60 atoms, 24 k-points, 5 steps) on 16 vCPUs (AMD EPYC), summing to 4.6 min.", "r²SCAN single point, 4 runs: from 9 s (5 atoms, 2,016 k-points) to 38 s (5 atoms, 1,944 k-points) on 4 vCPUs (AMD EPYC), summing to 1.8 min.", "r²SCAN single point, 6 runs: from 21 s (10 atoms, 1,080 k-points) to 1.7 min (60 atoms, 45 k-points, cell with vacuum) on 16 vCPUs, summing to 5.1 min.", "Together these used 3.6 vCPU-hours.", "These runs were for 5 cuts of its faces together."]}}